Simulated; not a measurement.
{"formula": "VCrC2", "space_group": "R-3m", "property": "magnetic ordering temperature, exchange couplings and magnons", "method": {"name": "r²SCAN linear response, with a classical Monte Carlo", "program": "The DFT code and UppASD 6.0.2"}, "notes": ["The spins are turned slightly, with all the electrons free to relax, and the energy is mapped on E = −Σ J e·e over pairs of unit vectors, so a positive J favours parallel spins.", "The model leaves out anisotropy, which can hold a collinear order against a small gain.", "The Curie–Weiss temperature is much rougher than an ordering temperature, and can have the wrong sign where couplings compete.", "A coupling's neighbours are the number of such pairs that an atom of its first site has, on average.", "The remaining notes are on the crystal's structure and ground state.", "r²SCAN puts the magnetic metals Cr, Fe and Co too low in energy beside many of their compounds, so one that has been made can seem unstable, most of all where that element is among its competing phases.", "r²SCAN can give a metal moments that are too large, or that the real one lacks, and can choose the wrong order."], "caution": "Some of these results are doubtful; see the notes after them.", "values": {"neel_temperature_K": null, "mean_field_temperature_K": null, "curie_weiss_temperature_K": 309, "model_keeps_the_order": false, "magnon_bandwidth_meV": null, "mean_spins_with_what_they_induce_μB": {"Cr": 1.98}, "chief_couplings": [{"pair": "Cr–Cr", "distance_Å": 2.94, "neighbours": 2, "spins": "parallel", "J_meV": 28.5}, {"pair": "Cr–Cr", "distance_Å": 2.94, "neighbours": 4, "spins": "opposed", "J_meV": -14.1}, {"pair": "Cr–Cr", "distance_Å": 5.03, "neighbours": 6, "spins": "67% opposed", "J_meV": -3.8}, {"pair": "Cr–Cr", "distance_Å": 5.83, "neighbours": 2, "spins": "parallel", "J_meV": 6.2}, {"pair": "Cr–Cr", "distance_Å": 5.83, "neighbours": 4, "spins": "parallel", "J_meV": -0.6}, {"pair": "Cr–Cr", "distance_Å": 5.88, "neighbours": 4, "spins": "parallel", "J_meV": 3.9}, {"pair": "Cr–Cr", "distance_Å": 5.88, "neighbours": 2, "spins": "parallel", "J_meV": 1.9}, {"pair": "Cr–Cr", "distance_Å": 6.53, "neighbours": 12, "spins": "67% opposed", "J_meV": {"from": 1.3, "to": 2.0}}, {"pair": "Cr–Cr", "distance_Å": 8.28, "neighbours": 2, "spins": "parallel", "J_meV": 3.4}, {"pair": "Cr–Cr", "distance_Å": 8.28, "neighbours": 4, "spins": "parallel", "J_meV": 1.2}]}, "structure": {"cell": {"a": 2.942, "c": 14.217}, "sites": [["V", "3a", 0, 0, 0], ["Cr", "3b", 0, 0, 0.5], ["C", "6c", 0, 0, 0.2504]], "relaxed_in": "r²SCAN", "starting_structure": "a calculated one from the Alexandria database"}, "ground_state": {"method": "r²SCAN", "program": "dft", "energy_above_hull_meV_per_atom": 93, "magnetic_order": "antiferromagnetic"}, "notes_on_the_results": {"notes": ["With all its spins parallel, the crystal lies 13 meV per spin above this order in r²SCAN, which is far more than in the model. So its spins don't follow the model, and none of these values can be relied on.", "In this calculation it is a metal. The moment on V (0.28 μB) counts as induced, and not as a spin. Induced moments are by Hirshfeld's partitioning.", "All of one atom's couplings add up to: Cr +140 meV. In such a sum each counts as positive where it favours this order. The model fades them out between 12 and 24 Å, and each sum is of the faded ones, though the chief couplings are given whole. Pairs that the crystal's symmetry relates have different couplings in this order, which no Heisenberg model on a rigid lattice would give. One cause may be that the order strains the cell, so that the pairs' lengths differ from those listed by up to 0.06 Å. The couplings are therefore averaged for all but the magnons, and then add up to: Cr +44.1 meV. In the model, parallel spins lie 18 meV per spin below this order, with the structure held.", "Cooled in UppASD, the model ends in another collinear order, 18 meV per spin below this order. That gain is 44.9% of the cooled state's energy. In that state the Cr–Cr pairs at 5.03 Å that are opposed in this order have a mean cosine of +1.00, and the Cr–Cr pairs at 6.53 Å that are opposed in this order have a mean cosine of +1.00.", "In a classical Monte Carlo (UppASD) the cooled state orders at 294 K, against 309 K in mean field. Since that state isn't the collinear order that was calculated, neither of its temperatures is given as a value. Couplings from small turns may not hold so far from the calculated order, so they suggest only that turning some spins would lower it.", "The response is on a k-mesh of 1,200 points, with a smearing of 0.1 eV.", "A metal's distant couplings converge slowly. In our test on 142 metals of up to 16 atoms, by the force theorem, a k-mesh 1.5 times as fine, with the couplings faded out by 36 Å, changed the mean-field temperature by a median 1%. It changed those stiffnesses and magnon speeds that we would give as values by a median 3%, and one in ten by over 14%, and it reversed the order's stability against small turns in 9 of the metals.", "The remaining notes are on the crystal's structure and ground state.", "In its magnetic order, a distortion strains the crystal by up to 1.0%, which is averaged out in the structure that is given."]}, "run_times": {"this_property": ["r²SCAN single point (8 atoms, 224 k-points, spin-polarised, light settings): 9 s on 4 vCPUs (AMD EPYC).", "r²SCAN single point with exchange couplings (8 atoms, 1,200 k-points, spin-polarised): 7.3 min on 8 vCPUs (Intel Xeon).", "UppASD, classical Heisenberg Monte Carlo temperature scan with the model's ground state and spin waves (2 spins and 1,618 couplings per cell, supercells of some thousands of spins): 8.0 min on 4 vCPUs (Intel Xeon).", "Together these used 91 vCPU-minutes."]}}